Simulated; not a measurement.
{"formula": "CaZrF6", "space_group": "Cmme", "property": "infrared spectrum", "method": {"name": "r²SCAN, from the harmonic vibrations at Γ and the Born charges", "program": "dft", "known_error": "In our tests of r²SCAN on 200 measured infrared and Raman lines of 41 crystals, half of the frequencies were within 1.6% and nine in ten within 7%, soft ones worst, but no intensity was compared with a measurement."}, "notes": ["By symmetry, the optical modes are 6Ag + 5B1g + 6B2g + 7B3g, seen in Raman spectra alone; 6B1u + 6B2u + 5B3u, seen in infrared spectra alone; and 4Au, seen in neither.", "Only a few kinds of bond are examined in naming a mode's motion, so it may also stretch others.", "The lines are at their harmonic, transverse frequencies, and a negative one is imaginary. Stability away from Γ wasn't calculated. Intensities are areas, averaged over directions and for a mole of the formula as it's written. A relative one has the largest as 100, and is null where symmetry forbids the line. Brackets give the direction of the field that is absorbed. Only the main shares of the kinetic energy are given.", "The remaining notes are on the crystal's structure and ground state.", "The gap of a halide in r²SCAN is typically 25 to 35% too narrow, by our tests."], "caution": "Some of these results are doubtful; see the notes after them.", "structure": {"cell": {"a": 7.502, "b": 10.551, "c": 5.171}, "sites": [["Ca", "4g", 0, 0.25, 0.4692], ["Zr", "4a", 0.25, 0, 0], ["F", "8m", 0, 0.0845, 0.1594], ["F", "16o", 0.1818, 0.1289, 0.7291]], "relaxed_in": "r²SCAN", "starting_structure": "a calculated one from the Open Quantum Materials Database"}, "values": {"infrared_active_lines": 17, "strongest_line_cm-1": null, "as_calculated_for_the_unstable_structure": {"strongest_line_cm-1": 493, "its_intensity_km_per_mol": 550, "total_intensity_km_per_mol": 2846, "highest_polar_longitudinal_frequency_cm-1": 645, "lines": [{"frequency_cm-1": -37, "symmetry": "B3g", "relative_intensity": null, "raman_active": true, "kinetic_energy": "F 100%"}, {"frequency_cm-1": 79, "symmetry": "B1g", "relative_intensity": null, "raman_active": true, "kinetic_energy": "F 94%"}, {"frequency_cm-1": 95, "symmetry": "B2g", "relative_intensity": null, "raman_active": true, "kinetic_energy": "F 47%, Ca 31%, Zr 22%"}, {"frequency_cm-1": 127, "symmetry": "B3u (∥ a)", "relative_intensity": 49, "raman_active": false, "kinetic_energy": "Ca 51%, F 49%"}, {"frequency_cm-1": 133, "symmetry": "B1g", "relative_intensity": null, "raman_active": true, "kinetic_energy": "F 97%"}, {"frequency_cm-1": 146, "symmetry": "B2u (∥ b)", "relative_intensity": 28, "raman_active": false, "kinetic_energy": "F 74%, Ca 25%"}, {"frequency_cm-1": 146, "symmetry": "B1u (∥ c)", "relative_intensity": 13, "raman_active": false, "kinetic_energy": "F 82%, Ca 18%"}, {"frequency_cm-1": 160, "symmetry": "B3g", "relative_intensity": null, "raman_active": true, "kinetic_energy": "Ca 75%, Zr 18%"}, {"frequency_cm-1": 163, "symmetry": "B3u (∥ a)", "relative_intensity": 0, "raman_active": false, "kinetic_energy": "F 50%, Ca 31%, Zr 19%"}, {"frequency_cm-1": 169, "symmetry": "B1g", "relative_intensity": null, "raman_active": true, "kinetic_energy": "Zr 62%, F 38%"}, {"frequency_cm-1": 171, "symmetry": "Ag", "relative_intensity": null, "raman_active": true, "kinetic_energy": "F 99%"}, {"frequency_cm-1": 174, "symmetry": "Au", "relative_intensity": null, "raman_active": false, "kinetic_energy": "F 100%"}, {"frequency_cm-1": 178, "symmetry": "B2g", "relative_intensity": null, "raman_active": true, "kinetic_energy": "F 58%, Zr 39%"}, {"frequency_cm-1": 178, "symmetry": "B2u (∥ b)", "relative_intensity": 9, "raman_active": false, "kinetic_energy": "F 95%"}, {"frequency_cm-1": 194, "symmetry": "Ag", "relative_intensity": null, "raman_active": true, "kinetic_energy": "Ca 98%"}, {"frequency_cm-1": 197, "symmetry": "B3u (∥ a)", "relative_intensity": 54, "raman_active": false, "kinetic_energy": "F 62%, Zr 37%"}, {"frequency_cm-1": 208, "symmetry": "B1u (∥ c)", "relative_intensity": 38, "raman_active": false, "kinetic_energy": "F 79%, Ca 16%"}, {"frequency_cm-1": 222, "symmetry": "B3g", "relative_intensity": null, "raman_active": true, "kinetic_energy": "F 78%, Zr 21%"}, {"frequency_cm-1": 233, "symmetry": "B3g", "relative_intensity": null, "raman_active": true, "kinetic_energy": "F 96%"}, {"frequency_cm-1": 252, "symmetry": "Au", "relative_intensity": null, "raman_active": false, "kinetic_energy": "F 100%"}, {"frequency_cm-1": 253, "symmetry": "B2g", "relative_intensity": null, "raman_active": true, "kinetic_energy": "Ca 44%, F 39%, Zr 17%"}, {"frequency_cm-1": 257, "symmetry": "B2u (∥ b)", "relative_intensity": 39, "raman_active": false, "kinetic_energy": "F 52%, Ca 46%"}, {"frequency_cm-1": 258, "symmetry": "B2g", "relative_intensity": null, "raman_active": true, "kinetic_energy": "F 84%, Ca 16%"}, {"frequency_cm-1": 264, "symmetry": "B1u (∥ c)", "relative_intensity": 22, "raman_active": false, "kinetic_energy": "F 53%, Ca 41%"}, {"frequency_cm-1": 264, "symmetry": "Ag", "relative_intensity": null, "raman_active": true, "kinetic_energy": "F 100%"}, {"frequency_cm-1": 310, "symmetry": "B1u (∥ c)", "relative_intensity": 2, "raman_active": false, "kinetic_energy": "F 82%"}, {"frequency_cm-1": 310, "symmetry": "B2u (∥ b)", "relative_intensity": 3, "raman_active": false, "kinetic_energy": "F 64%, Zr 27%"}, {"frequency_cm-1": 317, "symmetry": "B3g", "relative_intensity": null, "raman_active": true, "kinetic_energy": "Zr 46%, F 36%, Ca 18%"}, {"frequency_cm-1": 320, "symmetry": "Ag", "relative_intensity": null, "raman_active": true, "kinetic_energy": "F 100%"}, {"frequency_cm-1": 340, "symmetry": "B2u (∥ b)", "relative_intensity": 0, "raman_active": false, "kinetic_energy": "F 95%"}, {"frequency_cm-1": 355, "symmetry": "Au", "relative_intensity": null, "raman_active": false, "kinetic_energy": "F 100%", "motion": "stretches Zr–F"}, {"frequency_cm-1": 360, "symmetry": "B1u (∥ c)", "relative_intensity": 11, "raman_active": false, "kinetic_energy": "F 76%, Zr 18%"}, {"frequency_cm-1": 377, "symmetry": "B1g", "relative_intensity": null, "raman_active": true, "kinetic_energy": "F 92%", "motion": "stretches Zr–F"}, {"frequency_cm-1": 392, "symmetry": "B3u (∥ a)", "relative_intensity": 37, "raman_active": false, "kinetic_energy": "F 97%", "motion": "stretches Zr–F"}, {"frequency_cm-1": 397, "symmetry": "B2g", "relative_intensity": null, "raman_active": true, "kinetic_energy": "F 94%", "motion": "stretches Zr–F"}, {"frequency_cm-1": 404, "symmetry": "B3g", "relative_intensity": null, "raman_active": true, "kinetic_energy": "F 97%"}, {"frequency_cm-1": 440, "symmetry": "Ag", "relative_intensity": null, "raman_active": true, "kinetic_energy": "F 99%"}, {"frequency_cm-1": 449, "symmetry": "B1g", "relative_intensity": null, "raman_active": true, "kinetic_energy": "F 79%, Zr 21%", "motion": "stretches Zr–F"}, {"frequency_cm-1": 478, "symmetry": "B3g", "relative_intensity": null, "raman_active": true, "kinetic_energy": "F 87%", "motion": "stretches Zr–F"}, {"frequency_cm-1": 489, "symmetry": "B3u (∥ a)", "relative_intensity": 22, "raman_active": false, "kinetic_energy": "F 96%", "motion": "stretches Zr–F"}, {"frequency_cm-1": 493, "symmetry": "B2u (∥ b)", "relative_intensity": 100, "raman_active": false, "kinetic_energy": "F 73%, Zr 27%", "motion": "stretches Zr–F"}, {"frequency_cm-1": 524, "symmetry": "B1u (∥ c)", "relative_intensity": 92, "raman_active": false, "kinetic_energy": "F 81%, Zr 19%", "motion": "stretches Zr–F"}, {"frequency_cm-1": 531, "symmetry": "B2g", "relative_intensity": null, "raman_active": true, "kinetic_energy": "F 78%, Zr 20%", "motion": "stretches Zr–F"}, {"frequency_cm-1": 572, "symmetry": "Au", "relative_intensity": null, "raman_active": false, "kinetic_energy": "F 100%", "motion": "stretches Zr–F"}, {"frequency_cm-1": 594, "symmetry": "Ag", "relative_intensity": null, "raman_active": true, "kinetic_energy": "F 100%", "motion": "stretches Zr–F"}]}}, "ground_state": {"method": "r²SCAN", "program": "dft", "energy_above_hull_meV_per_atom": 18, "magnetic_order": "none"}, "notes_on_the_results": {"notes": ["The second strongest line, at 524 cm⁻¹, is 92% as strong as the strongest, so a small error could make them change places. No line or strength counts as a value, since the structure is unstable.", "The Born charges, as means over directions and each element's atoms, are 2.64 for Ca, 4.59 for Zr and −1.20 for F. A line's dipole needn't follow from the mean Born charges, since their principal values run from −2.11 to −0.61 for F.", "An imaginary frequency means that in r²SCAN the crystal would distort along that vibration. Moving the atoms along the vibration at 37i cm⁻¹ would lower the space group to C2/m.", "The remaining notes are on the crystal's structure and ground state.", "The crystal lies 18 meV per atom above another structure of this formula, one from our own calculations in space group P2_1/m."]}, "run_times": {"this_property": ["r²SCAN DFPT Γ-point phonons, permittivity and Born charges with their ground state (16 atoms, 54 k-points, further k-points of its own for the field's response): 29 s on 16 vCPUs (Intel Xeon)."]}}